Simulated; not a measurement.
{"formula": "Ca3N2", "space_group": "C2/m", "property": "electric field gradients and quadrupole couplings", "method": {"name": "r²SCAN", "program": "dft", "known_error": "In our tests on 74 crystals, 83 quadrupole couplings of various elements lay typically 10% from the measured ones, and within 25% four times in five, though small ones can be far off."}, "notes": ["The gradients are for atoms at rest. Vzz is the tensor's principal value of largest size. A coupling is the size of eQVzz/h, for the isotope's tabulated quadrupole moment Q (Stone, IAEA, INDC(NDS)-0833, 2021). A site's number counts its element's sites in the structure's order.", "The remaining notes are on the crystal's structure and ground state.", "A real form can lie above another if it is made at high pressure or temperature. DFT can also misrank two forms, as r²SCAN puts rutile above anatase, and hcp Co above bcc.", "The gap in r²SCAN is typically 20 to 30% too narrow, by our tests."], "caution": "The crystal's structure or ground state is in some doubt; see the notes after the results.", "structure": {"cell": {"a": 14.872, "b": 3.777, "c": 9.299, "beta": 100.51}, "sites": [["Ca", "2a", 0, 0, 0], ["Ca", "4i", 0.0302, 0, 0.6597], ["Ca", "4i", 0.2904, 0, 0.3791], ["Ca", "4i", 0.3278, 0, 0.0346], ["Ca", "4i", 0.3732, 0, 0.7216], ["N", "4i", 0.141, 0, 0.4881], ["N", "4i", 0.1825, 0, 0.1305], ["N", "4i", 0.4692, 0, 0.1885]], "relaxed_in": "r²SCAN", "starting_structure": "a calculated one from the Materials Project"}, "values": {"sites": {"Ca1": {"Vzz_1e21_V_per_m2": 1.51, "asymmetry": 0.17, "isotope": "43Ca", "quadrupole_coupling_size_MHz": 1.49, "highest_NQR_line_MHz": 0.318}, "Ca2": {"Vzz_1e21_V_per_m2": 3.67, "asymmetry": 0.3, "isotope": "43Ca", "quadrupole_coupling_size_MHz": 3.62, "highest_NQR_line_MHz": 0.769}, "Ca3": {"Vzz_1e21_V_per_m2": 4.25, "asymmetry": 0.48, "isotope": "43Ca", "quadrupole_coupling_size_MHz": 4.19, "highest_NQR_line_MHz": 0.876}, "Ca4": {"Vzz_1e21_V_per_m2": -2.52, "asymmetry": 0.42, "isotope": "43Ca", "quadrupole_coupling_size_MHz": 2.49, "highest_NQR_line_MHz": 0.523}, "Ca5": {"Vzz_1e21_V_per_m2": 2.43, "asymmetry": 0.49, "isotope": "43Ca", "quadrupole_coupling_size_MHz": 2.4, "highest_NQR_line_MHz": 0.502}, "N1": {"Vzz_1e21_V_per_m2": 1.09, "asymmetry": 0.63, "Vzz_axis": "towards a neighbouring Ca", "isotope": "14N", "quadrupole_coupling_size_MHz": 0.537, "highest_NQR_line_MHz": 0.488}, "N2": {"Vzz_1e21_V_per_m2": 1.64, "asymmetry": 0.58, "Vzz_axis": "at 73° to its shortest bond (to Ca)", "isotope": "14N", "quadrupole_coupling_size_MHz": 0.812, "highest_NQR_line_MHz": 0.727}, "N3": {"Vzz_1e21_V_per_m2": 2.3, "asymmetry": 0.67, "Vzz_axis": "at 80° to its shortest bond (to Ca)", "isotope": "14N", "quadrupole_coupling_size_MHz": 1.14, "highest_NQR_line_MHz": 1.04}}}, "ground_state": {"method": "r²SCAN", "program": "dft", "energy_above_hull_meV_per_atom": 39, "magnetic_order": "none"}, "notes_on_the_results": {"notes": ["By Löwdin's projections, N1's p orbital along the axis of Vzz holds 1.42 electrons, and the two across it 1.46 each on average; N2's p orbital along the axis of Vzz holds 1.42 electrons, and the two across it 1.46 each on average; N3's p orbital along the axis of Vzz holds 1.41 electrons, and the two across it 1.47 each on average. These counts move charge from anions to cations, so they compare only between sites with like neighbours, and to about 0.03 electron. In our tests an imbalance of under 0.2 electron followed the gradient poorly.", "The remaining notes are on the crystal's structure and ground state.", "The crystal lies 39 meV per atom above another structure of this formula, one from the Materials Project in space group Ia-3."]}, "run_times": {"this_property": ["r²SCAN single point with electric field gradients (15 atoms, 150 k-points): 5 s on 16 vCPUs (AMD EPYC).", "r²SCAN single point (15 atoms, 150 k-points): 9 s on 16 vCPUs (AMD EPYC).", "Together these used 3.7 vCPU-minutes."]}}